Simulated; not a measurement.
{"formula": "Ca3MgSc3Se8", "space_group": "R-3m", "property": "electric field gradients and quadrupole couplings", "method": {"name": "r²SCAN", "program": "dft", "known_error": "In our tests on 74 crystals, 83 quadrupole couplings of various elements lay typically 10% from the measured ones, and within 25% four times in five, though small ones can be far off."}, "notes": ["The gradients are for atoms at rest. Vzz is the tensor's principal value of largest size. A coupling is the size of eQVzz/h, for the isotope's tabulated quadrupole moment Q (Stone, IAEA, INDC(NDS)-0833, 2021). A site's number counts its element's sites in the structure's order."], "caution": "Some of these results are doubtful; see the notes after them.", "structure": {"cell": {"a": 7.889, "c": 20.028}, "sites": [["Ca", "9d", 0.5, 0, 0.5], ["Mg", "3a", 0, 0, 0], ["Sc", "9e", 0.5, 0, 0], ["Se", "6c", 0, 0, 0.2564], ["Se", "18h", 0.1651, 0.8349, 0.5907]], "relaxed_in": "r²SCAN", "starting_structure": "a calculated one from the Alexandria database"}, "values": {"sites": {"Ca": {"Vzz_1e21_V_per_m2": 0.7, "asymmetry": 0.67, "isotope": "43Ca", "quadrupole_coupling_size_MHz": 0.686, "highest_NQR_line_MHz": 0.14}, "Mg": {"Vzz_1e21_V_per_m2": 0.01}, "Sc": {"Vzz_1e21_V_per_m2": 1.15, "asymmetry": 0.01, "Vzz_axis": "towards a neighbouring Se", "isotope": "45Sc", "quadrupole_coupling_size_MHz": 6.11, "highest_NQR_line_MHz": 1.31}, "Se1": {"Vzz_1e21_V_per_m2": 0.45, "asymmetry": 0.0}, "Se2": {"Vzz_1e21_V_per_m2": -5.39, "asymmetry": 0.06}}}, "ground_state": {"method": "r²SCAN", "program": "dft", "energy_above_hull_meV_per_atom": 49, "magnetic_order": "none"}, "notes_on_the_results": {"notes": ["Among the atoms of Sc, Vzz lies along 3 different directions.", "At Ca, Mg, Se1 and Se2, a coarser mesh of k-points may change the gradient by up to a quarter, or by 0.04 × 10²¹ V/m² where it is small.", "At Mg the asymmetry comes out as 0.00, and 25Mg's coupling and highest NQR line as 0.053 and 0.016 MHz. Only Vzz is given as a value, and it shows only that the gradient is near zero, since in a metal so small a one may be mostly the k-mesh's noise.", "The remaining notes are on the crystal's structure and ground state.", "The ground state's Fermi level lies about 0.5 eV above a gap of about 1.4 eV, with 1 electron between them for every 15 atoms."]}, "run_times": {"this_property": ["r²SCAN single point with electric field gradients, 2 runs (15 atoms): 10 s (320 k-points) and 22 s (8×8×8 k-mesh) on 16 vCPUs (Intel Xeon)."]}}